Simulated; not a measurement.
{"formula": "Li2ZnGeSe4", "space_group": "Pc", "property": "effective masses", "method": {"name": "r²SCAN without spin–orbit coupling or phonons, as the bare bands' conductivity masses, averaged over each edge's carriers at 300 K", "program": "The DFT code and BoltzTraP2 26.3.1", "known_error": "In our tests against HSE06 with spin–orbit coupling, r²SCAN's mean masses were 8% off for the electrons of 12 semiconductors and 13% off for the holes of nine, which were mostly too light."}, "notes": ["A carrier's mass is the harmonic mean over directions.", "The distance to the next band is the least at one k-point, among the states within 0.1 eV of the edge.", "Coordinates of k are in the reciprocal axes of the conventional cell.", "The remaining notes are on the crystal's structure and ground state.", "The gap in r²SCAN is typically 20 to 30% too narrow, by our tests."], "structure": {"cell": {"a": 6.59, "b": 6.882, "c": 10.556, "beta": 128.42}, "sites": [["Li", "2a", 0, 0.1552, 0], ["Li", "2a", 0.2513, 0.3288, 0.7573], ["Zn", "2a", 0.7421, 0.3197, 0.2492], ["Ge", "2a", 0.4957, 0.1771, 0.5021], ["Se", "2a", 0.1334, 0.19, 0.4993], ["Se", "2a", 0.3834, 0.3235, 0.264], ["Se", "2a", 0.6177, 0.1479, 0.0073], ["Se", "2a", 0.8458, 0.3392, 0.7369]], "relaxed_in": "r²SCAN", "starting_structure": "a measured one from the Crystallography Open Database"}, "values": {"electron_mass_mₑ": 0.84, "electron_masses_by_direction_mₑ": {"normal to the bc plane": 0.6, "along c": 0.62, "along b": 3.8}, "electron_density_of_states_mass_mₑ": 1.6, "effective_density_of_conduction_states_at_300_K_per_cm3": 5.2e+19, "conduction_bottom_at": "near k = (0.4, 0, −0.4)", "distance_to_the_next_conduction_band_eV": 0.0, "hole_mass_mₑ": 0.99, "hole_masses_by_direction_mₑ": {"along b": 0.51, "normal to the ab plane": 1.6, "along a": 2.1}, "hole_density_of_states_mass_mₑ": 1.2, "effective_density_of_valence_states_at_300_K_per_cm3": 3.3e+19, "valence_top_at": "Γ", "distance_to_the_next_valence_band_eV": 0.02}, "ground_state": {"method": "r²SCAN", "program": "dft", "energy_above_hull_meV_per_atom": 0, "magnetic_order": "none"}, "run_times": {"this_property": ["r²SCAN single point with band energies, 6 runs (16 atoms, 36 k-points): from 20 s (bands at 48 k-points) to 55 s (bands at 320 k-points) on 16 vCPUs (AMD EPYC), summing to 4.2 min.", "r²SCAN single point with band energies (16 atoms, 36 k-points, bands at 1 k-point): 23 s on 4 vCPUs (AMD EPYC).", "BoltzTraP2, band interpolation and Boltzmann transport (16 atoms, 6 bands, 827 irreducible k-points): 21 s on 4 vCPUs (AMD EPYC).", "Together these used 71 vCPU-minutes."]}}